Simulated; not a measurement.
{"formula": "C4H7CdN3O6S", "space_group": "P-1", "property": "effective masses", "method": {"name": "r²SCAN+rVV10 without spin–orbit coupling or phonons, as the bare bands' conductivity masses, averaged over each edge's carriers at 300 K", "program": "The DFT code and BoltzTraP2 26.3.1"}, "notes": ["A carrier's mass is the harmonic mean over directions.", "The distance to the next band is the least at one k-point, among the states within 0.1 eV of the edge.", "A density-of-states mass gives the effective density of states at 300 K, and can lie under the conductivity mass where a band isn't parabolic.", "Values are capped at 50 mₑ. A heavier mass is only rough, and the interpolation's noise can make it far too light.", "Coordinates of k are in the reciprocal axes of the conventional cell.", "The remaining notes are on the crystal's structure and ground state.", "The gap in r²SCAN+rVV10 is typically 20 to 30% too narrow, by our tests."], "caution": "Some of these results are doubtful; see the notes after them.", "structure": {"cell": {"a": 6.135, "b": 8.382, "c": 9.814, "alpha": 66.99, "beta": 83.76, "gamma": 77.98}, "sites": [["Cd", "2i", 0.054, 0.2307, 0.3614], ["C", "2i", 0.0616, 0.5604, 0.4322], ["C", "2i", 0.2516, 0.1056, 0.813], ["C", "2i", 0.3993, 0.0261, 0.1697], ["C", "2i", 0.4347, 0.9252, 0.5473], ["O", "2i", 0.0999, 0.6986, 0.4399], ["O", "2i", 0.1141, 0.5145, 0.3248], ["O", "2i", 0.2253, 0.9607, 0.5387], ["O", "2i", 0.255, 0.575, 0.7784], ["O", "2i", 0.3164, 0.6283, 0.0429], ["O", "2i", 0.4527, 0.2183, 0.3748], ["N", "2i", 0.3626, 0.2295, 0.7313], ["N", "2i", 0.3891, 0.9486, 0.8751], ["N", "2i", 0.4205, 0.8548, 0.2562], ["H", "2i", 0.0731, 0.1241, 0.8289], ["H", "2i", 0.2346, 0.5888, 0.1372], ["H", "2i", 0.2835, 0.4612, 0.7686], ["H", "2i", 0.2891, 0.5643, 0.9842], ["H", "2i", 0.2939, 0.7908, 0.3198], ["H", "2i", 0.3462, 0.8255, 0.9436], ["H", "2i", 0.383, 0.6322, 0.7287], ["S", "2i", 0.1587, 0.176, 0.1206]], "relaxed_in": "r²SCAN+rVV10", "starting_structure": "a measured one from the Crystallography Open Database"}, "values": {"electron_mass_mₑ": 16, "electron_masses_by_direction_mₑ": {"at 4° from a": 6.0, "at 8° from b": 49, "normal to the ab plane": "over 50"}, "electron_mass_within_layers_mₑ": 11, "electron_density_of_states_mass_mₑ": 12, "effective_density_of_conduction_states_at_300_K_per_cm3": 1.1e+21, "conduction_bottom_at": "Γ", "distance_to_the_next_conduction_band_eV": 0.03, "hole_mass_mₑ": 3.2, "hole_masses_by_direction_mₑ": {"at 14° from [10−1]": 1.4, "at 20° from [110]": 6.2, "at 23° from [1−11]": 11}, "hole_mass_within_layers_mₑ": 3.5, "hole_density_of_states_mass_mₑ": 3.4, "effective_density_of_valence_states_at_300_K_per_cm3": 1.6e+20, "valence_top_at": "zone-boundary point k = (0.5, 0.5, 0.5)", "distance_to_the_next_valence_band_eV": 0.22}, "ground_state": {"method": "r²SCAN+rVV10", "program": "dft", "energy_above_hull_meV_per_atom": 136, "magnetic_order": "none"}, "notes_on_the_results": {"notes": ["Electrons, whose edge lies at Γ: 5.97 mₑ at 4° from a, 49.2 at 8° from b and 540 normal to the ab plane, with a harmonic mean of 15.8. Within the layers the mass runs from 5.97 mₑ at 4° from a to 49.3 at 8° from b, with a harmonic mean of 10.7. Their density-of-states mass, with all bands and valleys, is 12.2 mₑ. At the edge's own wavevector, the next band lies 0.18 eV higher. Among the states within 0.1 eV of the edge, that vertical distance falls to about 0.03 eV.", "The remaining notes are on the crystal's structure and ground state.", "Its volume ends 5% smaller than in the measured structure from which it began. The calculation leaves out thermal and zero-point expansion."], "on_the_method": {"known_error": "We have no test on bands as narrow as its electrons' and holes', whose masses depend strongly on the functional, and whose real carriers often hop as small polarons."}}, "run_times": {"this_property": ["r²SCAN+rVV10 single point with band energies, 5 runs (44 atoms, 24 k-points): from 24 s (bands at 62 k-points) to 37 s (bands at 320 k-points) on 16 vCPUs (AMD EPYC), summing to 2.7 min.", "BoltzTraP2, band interpolation and Boltzmann transport (44 atoms, 6 bands, 548 irreducible k-points): 9 s on 4 vCPUs (AMD EPYC).", "Together these used 43 vCPU-minutes."]}}